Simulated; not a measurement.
{"formula": "CuZnTe2", "space_group": "R3m", "property": "Bader charges", "method": {"name": "r²SCAN+rVV10, with Bader's analysis of the density", "program": "our DFT code", "known_error": "In our tests on over 100 crystals, our DFT code's and VASP's mean charges of an element differed by 0.01 e in the median, and by about 0.3 e at most, in perchlorates, where our DFT code's match a calculation with all the electrons."}, "notes": ["Sites are numbered by element in the order of the structure's list, and are given only where an element's atoms differ by 0.05 e or more.", "A Bader charge is not an oxidation state: in a salt it's usually smaller, and in an alloy it also counts how the atoms share the space.", "Our own script averages the atoms' charges, and gives any maximum of the density on a bond between two like atoms of a non-metal or metalloid to those atoms.", "Electrons between the atoms, as in an electride, count as an atom's unless the density has a maximum there.", "The values leave out spin–orbit coupling."], "structure": {"cell": {"a": 4.186, "c": 20.709}, "sites": [["Cu", "3a", 0, 0, 0], ["Zn", "3a", 0, 0, 0.497], ["Te", "3a", 0, 0, 0.371], ["Te", "3a", 0, 0, 0.8767]], "relaxed_in": "r²SCAN+rVV10", "starting_structure": "a calculated one from the Alexandria database"}, "values": {"mean_charges_e": {"Cu": 0.23, "Zn": 0.54, "Te": -0.39}, "charges_of_unlike_sites_e": {"Te1": -0.3, "Te2": -0.47}, "mean_basin_volumes_Å3": {"Cu": 16.6, "Zn": 16.5, "Te": 35.8}}, "ground_state": {"method": "r²SCAN+rVV10", "program": "our DFT code", "energy_above_hull_meV_per_atom": 44, "magnetic_order": "none"}, "run_times": {"this_property": ["Our DFT code, r²SCAN+rVV10 single point with Bader charges (4 atoms, 2,048 k-points): 42 s on 4 vCPUs (AMD EPYC)."]}}